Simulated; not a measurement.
{"formula": "HfSnSb", "space_group": "P4/nmm", "property": "Bader charges", "method": {"name": "r²SCAN, with Bader's analysis of the density", "program": "our DFT code", "known_error": "In our tests on over 100 crystals, our DFT code's and VASP's mean charges of an element differed by 0.01 e in the median, and by about 0.3 e at most, in perchlorates, where our DFT code's match a calculation with all the electrons."}, "notes": ["A Bader charge is not an oxidation state: in a salt it's usually smaller, and in an alloy it also counts how the atoms share the space.", "Our own script averages the atoms' charges, and gives any maximum of the density on a bond between two like atoms of a non-metal or metalloid to those atoms.", "Electrons between the atoms, as in an electride, count as an atom's unless the density has a maximum there.", "The values leave out spin–orbit coupling.", "The remaining notes are on the crystal's structure and ground state.", "r²SCAN puts grey tin, the reference for Sn, about 0.1 eV per atom too far below white tin, the metal (against the real difference in Mehl et al., arXiv:2010.07168). So a metal's formation energy can be about 0.1 eV too high for each Sn atom, as our fit to measured intermetallics also finds, with a wide scatter. That changes its energy above the hull only where elemental Sn is a competing phase."], "values": {"mean_charges_e": {"Hf": 1.45, "Sn": -0.51, "Sb": -0.94}, "mean_basin_volumes_Å3": {"Hf": 16.1, "Sn": 24.5, "Sb": 30.1}}, "structure": {"origin_choice": 2, "cell": {"a": 4.016, "c": 8.764}, "sites": [["Hf", "2c", 0.25, 0.25, 0.2675], ["Sn", "2a", 0.75, 0.25, 0], ["Sb", "2c", 0.25, 0.25, 0.6156]], "relaxed_in": "r²SCAN", "starting_structure": "a calculated one from the Alexandria database"}, "ground_state": {"method": "r²SCAN", "program": "our DFT code", "energy_above_hull_meV_per_atom": 33, "magnetic_order": "none"}, "run_times": {"this_property": ["Our DFT code, r²SCAN single point with Bader charges (6 atoms, 576 k-points): 23 s on 4 vCPUs (AMD EPYC)."]}}